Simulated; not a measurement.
{"formula": "Ba2Ni2Ir", "space_group": "R-3m", "property": "electric field gradients and quadrupole couplings", "method": {"name": "r²SCAN+rVV10", "program": "our DFT code", "known_error": "These runs use's own PAW data, which differ from the ground state's."}, "notes": ["The gradients are for atoms at rest. Vzz is the tensor's principal value of largest size. A coupling is the size of eQVzz/h, for the isotope's tabulated quadrupole moment Q (Stone, IAEA, INDC(NDS)-0833, 2021).", "Spin–orbit coupling is left out, which can move the gradients at and beside Ir. In our tests it moved some heavy elements' by next to nothing, and Bi's in Bi₂Se₃ by over half."], "caution": "Some of these results are doubtful; see the notes after them.", "values": {"sites": {"Ba": {"Vzz_1e21_V_per_m2": -8.74, "asymmetry": 0.0, "isotope": "137Ba", "quadrupole_coupling_size_MHz": 49.9, "highest_NQR_line_MHz": 24.9}, "Ni": {"Vzz_1e21_V_per_m2": -1.6, "asymmetry": 0.0, "isotope": "61Ni", "quadrupole_coupling_size_MHz": 6.28, "highest_NQR_line_MHz": 3.14}, "Ir": {"Vzz_1e21_V_per_m2": 15.4, "asymmetry": 0.0, "Vzz_axis": "along c", "isotope": "191Ir", "quadrupole_coupling_size_MHz": 303, "highest_NQR_line_MHz": 152}}}, "structure": {"cell": {"a": 4.237, "c": 27.831}, "sites": [["Ba", "6c", 0, 0, 0.422], ["Ni", "6c", 0, 0, 0.3224], ["Ir", "3a", 0, 0, 0]], "relaxed_in": "r²SCAN+rVV10", "starting_structure": "a calculated one from the Alexandria database"}, "ground_state": {"method": "r²SCAN+rVV10", "program": "our DFT code", "energy_above_hull_meV_per_atom": 4, "magnetic_order": "none"}, "notes_on_the_results": {"notes": ["By Löwdin's projections in our DFT code, Ir's d orbitals hold 8.12 electrons, and dxy + dx²−y² − (dxz + dyz)/2 − dz² is −0.42, with z along the axis of Vzz. These counts move charge from anions to cations, so they compare only between sites with like neighbours, and to about 0.03 electron. A positive imbalance makes Vzz more positive, but uneven p orbitals, which aren't counted, often outweigh it.", "The gradient at Ir is less sure than the known error says.", "The gradient at Ni is less sure than the known error says. In our repeats of gradients over 0.3 × 10²¹ V/m² that passed our other checks, our DFT code's and VASP's sizes differed by over a quarter at 17 of 48 sites of Ni, against 4% of the sites of most other elements.", "At Ba and Ni, a coarser mesh of k-points may change the gradient by up to a quarter, or by 0.04 × 10²¹ V/m² where it is small."]}, "run_times": {"this_property": ["Our DFT code, r²SCAN+rVV10 single point with electric field gradients (5 atoms, 3,267 k-points): 97 s on 4 vCPUs (Intel Xeon).", "Our DFT code, r²SCAN+rVV10 single point with electric field gradients on a coarser k-mesh as a check (5 atoms, 1,350 k-points): 25 s on 4 vCPUs (Intel Xeon).", "Our DFT code, r²SCAN+rVV10 single point (5 atoms, 722 k-points): 24 s on 4 vCPUs (AMD EPYC).", "Together these used 9.7 vCPU-minutes."]}}